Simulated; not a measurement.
{"defect": "a vacancy of O", "passivant": "2 F", "place": "6.4 Å into the amorphous InGaZn₄O₇ from interface 1, amorphous InGaZn₄O₇ under amorphous Al₂O₃", "stack": "amorphous Al₂O₃ on amorphous InGaZn₄O₇", "series": ["the passivants of one O vacancy (at O90, a vacancy of O) in a stack of amorphous Al₂O₃ on amorphous InGaZn₄O₇, by the passivant", "2 F at the O vacancy of amorphous InGaZn₄O₇ in a stack of amorphous Al₂O₃ on amorphous InGaZn₄O₇, by its depth at interface 1, amorphous InGaZn₄O₇ under amorphous Al₂O₃"], "model": "The clean cell has 273 atoms and is 11.0 × 11.0 Å in the plane. It repeats 14 Å of amorphous InGaZn₄O₇ and 11 Å of amorphous Al₂O₃, with no vacuum. The periodic stack has 14 Å of amorphous InGaZn₄O₇ and 11 Å of amorphous Al₂O₃, with two abrupt interfaces and no hydrogen. Both glasses were melted and quenched together, with walls to keep their cations from mixing, on the learned potential NEP89, and then annealed on the learned potential PET-MAD, while a restraint kept the layers from polarising along the normal. This one was chosen from 10 that r²SCAN relaxed, by their energies, gaps, built-in fields and odd coordinations. r²SCAN aged it by keeping whichever of 490 local disturbances lowered it, and relaxed its atoms and its period at a fixed area. The disorder of so small a cell leaves a built-in field of about 0.6 V/nm in the amorphous Al₂O₃, in r²SCAN. It is one model of many possible local structures.", "method": "Plane-wave PAW DFT in our DFT code, with waves that fade out about a cutoff of 510 eV and end at 561, the one k-point (¼, ¼, ¼) and 0.01 eV of Gaussian smearing. The meta-GGA r²SCAN and the screened hybrid HSE06 each relaxed all the atoms, at a fixed lattice. The learned potential PET-MAD, which knows no charge, relaxed 60 starts of the bare defect and 56 with the passivant, and proposed their forms. Rough neutral single points, and then the relaxed states' orbitals, suggested which charges could be stable with the Fermi level between about 0.0 and 2.7 eV on HSE06's scale below. No charge past ±4 was tried, nor past ±2 in a cell that differs from the clean one only by an O atom or an added H. r²SCAN relaxed the likeliest forms, and any that were built by rule, with the charge +2, +1, 0, −1 or −2 when bare and +2, +1 or 0 with the passivant. In each charge that the bare defect or the passivated one held, it also relaxed any new form among the lowest two that another learned potential found from those forms and 32 or more distortions. For the bare and the passivated defect that search had two rounds, whose starts and forms are counted together, repeats included. The second had more and other distortions, and handed up to twice as many forms to r²SCAN. HSE06 relaxed the lowest of them, and further starts. Each charge's lowest state was then solved again with a free spin and a search for lower electronic states. A charge counts only if it stays at the defect, and its periodic images are removed by this study's own solution of Komsa and Pasquarello's model for layered dielectrics. The single points are only of the charges that HSE06 holds. So small a cell can't show a shallow level. A layer's band edges are calculated apart, in the same functional on a k-mesh, and lined up by the potential at its inner atoms. They are the bulk material's, and lack a thin layer's confinement, though a monolayer's are those of the lone sheet. A crystal's have r²SCAN's shift from spin–orbit coupling, which nothing else has, and a glass's lie in the tails of its bands. No energy has vibrations or temperature.", "known_errors": "Against 10 measured activation energies of H₂'s reaction with dangling bonds and of the H's loss, with zero-point terms, HSE06 was 0.35 eV off on average (16% of their size). That missed our marks, but beat predicting no change between like cases. The others' mean misses were: HISS 0.36 eV (17%), r²SCAN 0.39 eV (18%). At the Si and Ge of a channel, its barriers counted from H₂ in the gas were on average 0.33 eV too low (21%), and its energies to free an H atom 0.48 eV too high (18%). Some of the measured barriers count from H₂ dissolved in the oxide, which could move that first error by 0.1 eV (6%) either way. Those are all in Si, SiGe, SiC or SiO₂, and no other material's, passivant's or step's energy was checked. r²SCAN's anharmonic X–H stretches were on average 2.6% from 12 measured ones, some of them on free surfaces. That failed our check, as it did no better between like cases than predicting no change. Against 10 measured levels of dangling bonds at Si and SiC under SiO₂, HSE06 was 0.58 eV off on average (28% of the gap). That failed our check, as it did no better between like cases than predicting no change. On Si its +1/0 levels were on average 0.31 eV too low (28%), and its 0/−1 levels 0.13 eV too high (12%). On SiC those of a C adatom over a second-layer C, which may not be the measured centre, were 2.01 eV too high (62%). Against 46 measured levels of main-group defects in bulk crystals, placed in the middle of such stacks' channels, HSE06 gave a value for 43, and was 0.13 eV off on average (7% of the gap). That missed our marks, but beat predicting no change between like cases. Against 24 measured levels of transition metals placed likewise, HSE06 was 0.18 eV off on average (13% of the gap). That passed our check. Against 9 measured levels in insulators, which are less surely assigned, HSE06 gave a value for 7, and was 0.54 eV off on average (8% of the insulator's calculated gap), mostly too low. That missed our marks, but beat predicting no change between like cases. Against 36 measured valence offsets at insulators, HSE06 was 0.73 eV off on average (36% of their size), mostly too low. That missed our marks, but beat predicting no change between like cases. HSE06's isotropic hyperfine couplings were a median of 22% from 9 measured ones. That missed our marks, but beat predicting no change between like cases. A 4×4 k-mesh moved r²SCAN's formation energies of seven defects by up to 0.03 eV (about 1%) in a stack on Si that is 12 Å wide, and a Si vacancy's by 0.18 eV (about 5%) in one of 11 Å. The search for forms had one round unless the method says two, and it can miss a lower one, above all in a glass. After one round, a harder search put some charge over 0.1 eV lower in r²SCAN in 18 of 70 random defects, by 0.55 eV on average (19% of those formation energies) and up to 1.3. After two, a third round did so in 8 of 50 others, by 0.47 eV on average (23% of those formation energies) and up to 1.0. A state with fewer than two unpaired electrons had our DFT code's light search for lower electronic states, and its standard one lowered none of 180 such states. In 139 defects, VASP's r²SCAN levels on the same structures differed by 0.02 eV on average (0.8% of the first layer's HSE06 gap). In 73 cases drawn at random, a wider search from another seed found a passivated form over 0.1 eV lower in r²SCAN for 21, by up to 3.44 eV (74% of its binding energy). In 69 cases, VASP's r²SCAN binding energy on the same structures differed by 0.03 eV on average (0.5%).", "notes": ["The lone interstitial: In HSE06's charge −1 it brings the new bonds In18–F274 and Zn41–F274. Charge +1 is lower in part of the gap, with holes in a new bond between two of the stack's anions beside the F. At the valence edge only the ion is used, since such a glass can trap holes in that way by itself.", "In HSE06 the valence band of amorphous Al₂O₃ reaches into the gap of amorphous InGaZn₄O₇, to 0.33 eV, so a level or a Fermi level under that lies in that band.", "Bare: In charge +2 and +1 the atoms ended in different forms in HSE06 and r²SCAN, so part of their difference is one of structure.", "Bare: No vacancy was annealed. An ionic glass can close up around an ionised one, so charge +2 may reach lower forms, which would raise its levels. In two bulk cells of amorphous IGZO, anneals gained 0.5 to 0.9 eV, though much of that may have been the glass's own ageing.", "Bare: A level within about 1 eV of an edge of amorphous InGaZn₄O₇ may be that of a carrier which the glass traps by itself, beside the defect.", "With the passivant: Other charges were tried only in r²SCAN, which gave none that HSE06 took up. This cell can't show a shallow level."], "conventions": "Edges, levels and orbitals count from each functional's own valence edge of amorphous InGaZn₄O₇, where that layer comes nearest to the bare defect, though a lone interstitial inside that layer counts from the edge at its own place. A built-in field makes that edge vary with depth, which moves any energy that changes the charge. A binding energy is what it takes to remove the passivant, and a reaction energy is negative where passivation gives energy off. An energy at an edge or at mid-gap has the Fermi level there in amorphous InGaZn₄O₇, and each defect in its lowest held charge. Atoms keep their numbers in the clean stack, added ones follow those, and z runs across the layers. Each near atom is at its periodic image nearest the defect, so a bond may cross the cell's edge. An IAO charge is an atom's charge in our DFT code's intrinsic atomic orbitals.", "band_edges_eV": {"HSE06": {"amorphous InGaZn₄O₇": {"valence": 0.0, "conduction": 2.47}, "amorphous Al₂O₃": {"valence": 0.33, "conduction": 5.76}}, "HISS": {"amorphous InGaZn₄O₇": {"valence": 0.0, "conduction": 3.4}, "amorphous Al₂O₃": {"valence": 0.25, "conduction": 6.75}}, "TASK": {"amorphous InGaZn₄O₇": {"valence": 0.0, "conduction": 2.25}, "amorphous Al₂O₃": {"conduction": 6.3}}, "r²SCAN": {"amorphous InGaZn₄O₇": {"valence": 0.0, "conduction": 1.32}, "amorphous Al₂O₃": {"valence": 0.26, "conduction": 4.64}}}, "binding_energy_eV": {"against 2 free F atoms": {"with both in charge 0": {"HSE06": 9.02, "HISS": 9.4, "r²SCAN": 9.67}, "at the valence edge": {"HSE06": 4.81, "HISS": 4.17, "r²SCAN": 7.18}, "at mid-gap": {"HSE06": 7.29, "HISS": 7.57, "r²SCAN": 8.5}, "at the conduction edge": {"HSE06": 9.02, "HISS": 9.4, "r²SCAN": 9.67}}, "against 2 separate atoms of interstitial F, as found at one place 7.0 Å into the amorphous InGaZn₄O₇": {"at the conduction edge, with that as the fluoride ion": {"HSE06": 0.7, "r²SCAN": 1.2}}}, "reaction_energy_at_mid-gap_eV": {"exchanging atoms with F₂ molecules": {"HSE06": -5.73, "HISS": -6.27, "r²SCAN": -6.79}}, "effect on the gap of amorphous InGaZn₄O₇": {"bare, it has a deep level in the gap; with the passivant, it is neutral across the gap": ["HSE06", "HISS", "r²SCAN"]}, "lowest_held_charges_as_the_Fermi_level_rises_through_that_gap": {"bare": {"HSE06": ["+2", "0"], "HISS": ["+2", "0"], "TASK": ["+2", "0"], "r²SCAN": ["+2", "0"]}, "passivated": {"HSE06": ["0"], "HISS": ["0"], "r²SCAN": ["0"]}}, "charge_transition_levels_eV": {"bare": {"+2/+1, which are never the lowest together in HSE06": {"HSE06": 2.41, "HISS": 2.94, "TASK": 1.45, "r²SCAN": 1.51}, "+2/0": {"HSE06": 2.1, "HISS": 2.61, "r²SCAN": 1.24}, "+1/0, which are never the lowest together in HSE06": {"HSE06": 1.79, "HISS": 2.29, "TASK": 1.1, "r²SCAN": 0.97}}, "passivated": "No deep level was found."}, "agreement_of_the_functionals": {"spread_of_the_binding_energy_at_mid-gap": "1.21 eV, or 17% of HSE06's binding energy", "all_give_the_reaction_with_the_elements_one_sign": true, "all_give_one_effect_on_the_gap": true}, "bare_at_mid-gap_in_HSE06": [{"charge": "+2", "net_spin_moment_mu_B": 0, "atoms": [{"atom": "Ga11", "bonds_angstrom": {"O85": 1.88, "O200": 1.919, "O139": 1.929, "O131": 2.008, "O108": 2.071}, "iao_charge": 1.0, "iao_charge_in_the_clean_stack": 1.01}, {"atom": "In14", "bonds_angstrom": {"O219": 2.022, "O128": 2.026, "O138": 2.042, "O81": 2.225}, "bond_angles_degrees": [78.9, 85.6, 103.1, 104.0, 107.9, 148.1], "iao_charge": 1.09, "iao_charge_in_the_clean_stack": 1.1}, {"atom": "Zn64", "bonds_angstrom": {"O88": 1.91, "O112": 1.982, "O103": 2.007, "O219": 2.124}, "bond_angles_degrees": [82.4, 89.2, 95.7, 96.4, 158.0, 168.8], "iao_charge": 1.47, "iao_charge_in_the_clean_stack": 1.49}, {"atom": "Zn55", "bonds_angstrom": {"O249": 1.903, "O88": 1.924, "O105": 2.024, "O208": 2.032}, "bond_angles_degrees": [85.5, 94.7, 106.3, 116.3, 122.0, 129.3], "iao_charge": 1.48, "iao_charge_in_the_clean_stack": 1.49}, {"atom": "In20", "bonds_angstrom": {"O135": 2.118, "O109": 2.154, "O226": 2.176, "O120": 2.27, "O240": 2.275, "O113": 2.497}, "iao_charge": 1.26, "iao_charge_in_the_clean_stack": 1.25}, {"atom": "O139", "bonds_angstrom": {"Ga11": 1.929, "In17": 2.119, "In21": 2.181, "Zn47": 2.287}, "bond_angles_degrees": [87.0, 90.9, 94.8, 98.2, 114.0, 155.1], "iao_charge": -0.9, "iao_charge_in_the_clean_stack": -0.94}], "distances_across_the_defect_angstrom": {"Zn64–Zn55": 3.23, "In14–Zn64": 3.58, "In14–Zn55": 3.92, "Ga11–Zn64": 4.26, "Ga11–Zn55": 4.78, "Ga11–In14": 5.02}, "new_bonds_angstrom": {"Ga11–O139": 1.93, "In14–O81": 2.23, "In20–O113": 2.5}, "broken_bonds_angstrom": {"In20–O139": 3.17}, "largest_move_of_a_host_atom_angstrom": {"within 5 Å": 0.77, "beyond": 0.3}, "included_correction_for_periodic_images_eV": 0.15}], "passivated_in_HSE06": [{"charge": "0", "net_spin_moment_mu_B": 0, "atoms": [{"atom": "F274", "bonds_angstrom": {"Zn41": 2.026, "In18": 2.062}, "bond_angles_degrees": [127.7], "iao_charge": -0.66}, {"atom": "F275", "bonds_angstrom": {"In14": 2.186, "In12": 2.237}, "bond_angles_degrees": [123.6], "iao_charge": -0.59}, {"atom": "Ga11", "bonds_angstrom": {"O85": 1.881, "O200": 1.901, "O139": 1.93, "O131": 2.035, "O108": 2.088}, "iao_charge": 1.01, "iao_charge_in_the_clean_stack": 1.01}, {"atom": "In14", "bonds_angstrom": {"O128": 2.043, "O219": 2.043, "O138": 2.045, "F275": 2.186, "O81": 2.432}, "iao_charge": 1.13, "iao_charge_in_the_clean_stack": 1.1}, {"atom": "Zn64", "bonds_angstrom": {"O88": 1.899, "O112": 2.006, "O103": 2.022, "O219": 2.139}, "bond_angles_degrees": [81.5, 88.8, 93.9, 96.3, 152.6, 177.1], "iao_charge": 1.47, "iao_charge_in_the_clean_stack": 1.49}, {"atom": "Zn55", "bonds_angstrom": {"O249": 1.952, "O88": 2.002, "O208": 2.061, "O105": 2.106}, "bond_angles_degrees": [85.1, 94.0, 105.4, 107.0, 108.7, 146.0], "iao_charge": 1.51, "iao_charge_in_the_clean_stack": 1.49}, {"atom": "In20", "bonds_angstrom": {"O135": 2.144, "O109": 2.168, "O226": 2.171, "O120": 2.246, "O240": 2.286, "O113": 2.484}, "iao_charge": 1.26, "iao_charge_in_the_clean_stack": 1.25}, {"atom": "O139", "bonds_angstrom": {"Ga11": 1.93, "In17": 2.088, "In21": 2.188}, "bond_angles_degrees": [85.8, 113.2, 160.8], "iao_charge": -0.89, "iao_charge_in_the_clean_stack": -0.94}], "distances_across_the_defect_angstrom": {"Zn64–Zn55": 3.1, "In14–Zn64": 3.34, "In14–Zn55": 3.76, "Ga11–Zn64": 4.25, "Ga11–Zn55": 4.69, "Ga11–In14": 4.82}, "new_bonds_angstrom": {"Ga11–O139": 1.93, "In12–F275": 2.24, "In14–O81": 2.43, "In14–F275": 2.19, "In18–F274": 2.06, "In20–O113": 2.48, "Zn41–F274": 2.03}, "broken_bonds_angstrom": {"In20–O139": 2.99, "Zn60–O80": 2.67}, "largest_move_of_a_host_atom_angstrom": {"within 5 Å": 0.84, "beyond": 0.3}, "included_correction_for_periodic_images_eV": 0.0, "near_atoms_angstrom": {"F275": [-0.14, 1.14, 0.39], "Zn55": [-0.55, 1.35], "F274": [0.6, -1.78, -0.49], "Zn64": [-1.95, -0.65, 1.37], "O105": [2.47, 0.04], "In12": [1.5, 1.69, -1.02], "O88": [-0.42, -1.68, 1.84], "O108": [0.87, 0.02, -2.72], "Ga11": [-1.11, 0.67, -2.57], "O200": [-0.28, 2.28, -2.01], "O249": [1.34, 0.8, 2.74], "In18": [2.14, -1.43, -1.83], "O131": [-1.64, -1.3, -2.49], "In14": [-0.98, 2.51, 1.87], "O219": [-1.67, 0.86, 2.86], "Zn41": [0.43, -3.31, 0.83], "O103": [-3.51, 0.53, 0.9], "O208": [2.28, -2.2, 1.87], "O112": [-2.93, -2.21, 0.57], "O85": [-2.91, 1.11, -2.23], "O98": [-1.11, -3.98, -0.44], "O138": [-2.45, 3.44, 0.8], "O224": [1.02, -2.96, -3.01], "In21": [-0.2, -1.54, -4.06], "O128": [0.41, 3.99, 2.11], "O139": [-0.89, 0.49, -4.48], "O125": [1.52, -4.73, -0.06], "O81": [-1.87, 3.99, 3.58], "In17": [-1.51, 2.18, -5.54], "O120": [-1.45, -2.22, -5.65], "O226": [-3.26, 0.89, -6.28], "In20": [-1.88, -0.56, -7.1], "O240": [-0.7, 1.38, -7.39], "O109": [-1.52, -8.07], "O113": [-3.64, -2.27, -7.49], "O135": [-2.71, -0.41, -9.07]}}], "higher_forms_with_the_passivant": {"charge 0": {"HSE06": [{"eV_higher": 0.05, "net_spin_moment_mu_B": 0, "new_bonds_angstrom": {"Ga11–F274": 1.85, "In12–F275": 2.1, "In14–O81": 2.31, "In14–F275": 2.1, "Zn64–F274": 2.08}, "broken_bonds_angstrom": {"In12–O108": 2.78}}], "r²SCAN": [{"eV_higher": 0.07, "net_spin_moment_mu_B": 0, "new_bonds_angstrom": {"Ga11–F275": 1.85, "In12–F274": 2.1, "In14–O81": 2.32, "In14–F274": 2.1, "Zn64–F275": 2.08}, "broken_bonds_angstrom": {"In12–O108": 2.75}}, {"eV_higher": 0.17, "net_spin_moment_mu_B": 0, "new_bonds_angstrom": {"Ga11–F274": 1.95, "In14–O81": 2.35, "In18–F275": 2.06, "Zn41–F275": 2.04}}, {"eV_higher": 1.09, "net_spin_moment_mu_B": 0, "new_bonds_angstrom": {"Ga11–F274": 2.04, "Ga11–F275": 2.04, "In14–O81": 2.37, "In17–F275": 2.21}}]}}, "charges_tried_and_not_held_with_the_passivant": {"r²SCAN": {"+2": "a hole lay in the stack's own filled states, wholly or in part", "+1": "a hole lay in the stack's own filled states, wholly or in part"}}, "run_times": ["r²SCAN relaxation in our DFT code, 59 runs (272 to 274 atoms): 41 to 973 s each on 16 vCPUs (AMD EPYC, Intel Xeon).", "search of the defect's forms with the learned potential PET-MAD, 6 runs (272 to 274 atoms): 192 to 537 s each on 16 vCPUs (AMD EPYC, Intel Xeon).", "r²SCAN single point with a search for lower states in our DFT code, 10 runs (272 to 274 atoms): 124 to 476 s each on 16 vCPUs (AMD EPYC, Intel Xeon).", "r²SCAN rough single points on the proposed forms in our DFT code, 13 runs (272 to 274 atoms): 26 to 188 s each on 16 vCPUs (AMD EPYC, Intel Xeon).", "relaxations with a learned potential, and not DFT, 10 runs (272 to 274 atoms): 8 to 16 s each on one shared H100.", "HSE06 relaxation in our DFT code, 6 runs (272 to 274 atoms): 307 to 731 s each on 16 vCPUs (AMD EPYC, Intel Xeon).", "HSE06 single point with a search for lower states in our DFT code, 2 runs (273 to 274 atoms): 607 to 1,909 s each on 32 vCPUs (AMD EPYC, AMD EPYC 9755).", "HSE06 relaxation in our DFT code, 3 runs (272 to 274 atoms): 20 to 38 s each on one H100.", "HSE06 relaxation in our DFT code, 2 runs (272 atoms): 31 to 36 s each on one H200.", "HSE06 single point with a search for lower states in our DFT code, 4 runs (272 to 274 atoms): 39 to 61 s each on one H100.", "HISS single point with a search for lower states in our DFT code, 2 runs (272 atoms): 57 to 88 s each on one H200.", "HISS single point with a search for lower states in our DFT code, 2 runs (273 to 274 atoms): 625 to 1,615 s each on 32 vCPUs (AMD EPYC, Intel Xeon).", "HISS single point with a search for lower states in our DFT code (272 atoms): 53 s on one H100.", "TASK single point with a search for lower states in our DFT code, 4 runs (272 to 273 atoms): 135 to 371 s each on 16 vCPUs (AMD EPYC, Intel Xeon).", "HSE06 relaxation in our DFT code (274 atoms): 873 s on 32 vCPUs (AMD EPYC).", "HSE06 single point with a search for lower states in our DFT code, 2 runs (274 atoms): 37 to 44 s each on one H200."]}